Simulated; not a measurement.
{"material": "amorphous Ti₀.₆Si₀.₄O₂ on 4H-SiC", "family": "amorphous insulators on GaN and silicon carbide", "design": {"channel": "4H-SiC", "host": "Ti", "guest": "Si", "share": 0.4, "nitrogen": 0}, "what": "band alignment of amorphous Ti₀.₆Si₀.₄O₂ on 4H-SiC(0001)", "method": "The line-up is the mean of 10 stacks in r²SCAN, and the insulator's edges are the median of 6 vibrating cells in dielectric-dependent PBE0. All were quenched with the learned potential PET-MAD. The channel's edges are HSE06's, with spin–orbit coupling. The code is our DFT code, but for the channel's lattice and spin–orbit shift and the permittivity, which are VASP's. The interfaces are abrupt, with no interlayer. A stack has a gap if r²SCAN gives it over 0.3 eV at its one k-point. The others are averaged in, and the barriers are unsound if they are the majority. The optical permittivity is from r²SCAN in VASP.", "check_against_measurements": {"summary": "Barriers for holes were compared with 18 photoemission values from three groups, mostly of simple oxides on GaN. A change of insulator within one group's values was 0.63 eV off, against 1.03 eV for predicting no change, but among the metal oxides alone it was hardly better than predicting no change. Barriers for electrons failed the same check (1.6 eV off, no better than no change), and oxynitrides, the interface's own dipole and the other properties are unchecked.", "properties": {"barrier for holes": {"bar": "missed, with an error in a change of 0.63 eV, where 0.5 was allowed and predicting no change gives 1.03", "least_change_taken_as_resolved": "0.65 eV"}}, "failed": {"barrier for electrons": "an error in a change of 1.63 eV, against a bar of 0.50 and 1.60 for predicting no change"}}, "caveats": ["The hybrid's gaps of these glasses can miss those of real films by about 2 eV either way. Silica's is 9.9 eV against a measured 8.9 (Afanas'ev and Stesmans, 2000), and MgO's barriers on GaN are 2.3 eV for holes and 0.1 for electrons, against a measured 1.2 and 2.8 (Supardan and colleagues, 2019)."], "caution": "Some of these results are doubtful; see the notes after them.", "percent_of_stacks_with_a_gap": 100.0, "channel_gap_ev": 3.137, "values": {"electron_barrier_ev": 0.337, "hole_barrier_ev": 2.645, "insulator_gap_ev": 6.119, "density_g_cm3": 2.701, "optical_permittivity": 3.243}, "standard_errors_of_sampling": {"electron_barrier_ev": 0.105, "hole_barrier_ev": 0.112, "insulator_gap_ev": 0.179, "density_g_cm3": 0.052, "optical_permittivity": 0.07}, "definitions": "The barrier for holes is the channel's valence edge less the insulator's, and that for electrons is the insulator's conduction edge less the channel's. By our own rule, the glass's valence edge passes over one filled level for every 20 anions, which in oxides usually puts it 0.2 to 0.7 eV under the highest, and with nitrogen can put it further. Its conduction edge passes over up to as many empty levels that are spread over fewer than ten atoms.", "notes_on_the_results": {"known_limit": "Against 12 measured cases on GaN and SiC, ten of this method's conduction edges were within about 0.8 eV, as often high as low. MgO's was about 3 eV too low, and that of an oxide of Al and Ti 1.5 eV too high. So a change in the barrier for electrons between insulators was no better than predicting none. "}, "run_times": ["r²SCAN and HSE06 on the channel's crystal in our DFT code (8 atoms): 8 s on 16 vCPUs (Intel Xeon).", "melt, quench and vibrations of the glass with PET-MAD, 6 runs (105 atoms): 3,016 to 3,149 s each on 4 vCPUs (AMD EPYC).", "r²SCAN relaxation of the glass in our DFT code, 6 runs (105 atoms): 225 to 812 s each on 16 vCPUs (AMD EPYC, Intel Xeon).", "levels of the glass in our DFT code, once with HSE06 and twice with dielectric-dependent PBE0, 6 runs (105 atoms): 251 to 456 s each on 16 vCPUs (AMD EPYC, Intel Xeon).", "melt and quench of the insulator on the channel with PET-MAD, 10 runs (285 atoms): 754 to 2,300 s each on 16 vCPUs (AMD EPYC, Intel Xeon).", "r²SCAN relaxation of the stack in our DFT code, 10 runs (381 atoms): 159 to 376 s each on 16 vCPUs (AMD EPYC, Intel Xeon)."]}